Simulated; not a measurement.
{"formula": "Ba2SrLaSe4", "space_group": "P2/m", "property": "relaxed structure and formation energy", "method": {"name": "r²SCAN+rVV10", "program": "dft"}, "notes": ["A learned potential took the relaxation's first steps, and DFT finished it. No distortion of lower symmetry was looked for, except any that an order of spins or orbitals brings, so the crystal may be unstable against one.", "The hull is built from a list of measured and predicted phases of these elements, in the same method. Most of those were relaxed by a learned potential and then loosely by DFT, which in a few left the potential's cell as it was.", "The states at the Fermi level are averaged over about 0.1 eV.", "A label such as Ba1 counts that element's sites, in the structure's order.", "Our list of phases has no other structure of this formula, so none was compared."], "structure": {"cell": {"a": 7.751, "b": 4.47, "c": 7.855, "beta": 109.19}, "sites": [["Ba", "1a", 0, 0, 0], ["Ba", "1e", 0.5, 0.5, 0], ["Sr", "1f", 0, 0.5, 0.5], ["La", "1g", 0.5, 0, 0.5], ["Se", "2m", 0.2488, 0, 0.7308], ["Se", "2n", 0.2607, 0.5, 0.2708]], "relaxed_in": "r²SCAN+rVV10", "before_relaxation": {"source": "a calculated one from the Alexandria database", "space_group": "P2/m", "cell": {"a": 7.826, "b": 4.514, "c": 7.912, "beta": 109.21}, "sites": [["Ba", "1a", 0, 0, 0], ["Ba", "1e", 0.5, 0.5, 0], ["Sr", "1f", 0, 0.5, 0.5], ["La", "1g", 0.5, 0, 0.5], ["Se", "2m", 0.2493, 0, 0.7296], ["Se", "2n", 0.2625, 0.5, 0.2728]]}}, "values": {"formation_energy_eV_per_atom": -2.337, "energy_above_hull_meV_per_atom": 26, "cohesive_energy_eV_per_atom": 5.02, "band_gap_eV": 0.0, "states_at_fermi_level_per_eV_per_atom": 0.27, "unenhanced_sommerfeld_coefficient_mJ_per_K2_per_mol_of_atoms": 0.64, "density_g_per_cm3": 5.28, "volume_Å3_per_atom": 32.13, "magnetic_order": "none", "dimensions_of_bonding": 3, "is_polar": false, "nearest_neighbours_Å": {"La–Se": 3.07, "Sr–Se": 3.11, "Ba–Se": 3.25}, "neighbours": {"Ba1": "6 Se (4 at 3.28 and 2 at 3.30 Å) [BaSe₆ octahedron, angles 86 to 94°]", "Ba2": "6 Se at 3.25 Å [BaSe₆ octahedron, angles 86 to 94°]", "Sr": "6 Se (4 at 3.11 and 2 at 3.12 Å) [SrSe₆ octahedron, angles 87 to 93°]", "La": "6 Se (2 at 3.07 and 4 at 3.08 Å) [LaSe₆ octahedron, angles 87 to 93°]", "Se1": "1 La at 3.07 Å, 2 Sr at 3.11 Å and 3 Ba (2 at 3.25 and 1 at 3.30 Å)", "Se2": "2 La at 3.08 Å, 1 Sr at 3.12 Å and 3 Ba (1 at 3.25 and 2 at 3.28 Å)"}, "lowest_mixture_of_other_formulas": [{"formula": "BaSe", "space_group": "Fm-3m", "share_of_atoms": 0.5, "formation_energy_eV_per_atom": -2.395, "structure_is_from": "the Materials Project"}, {"formula": "LaSe", "space_group": "Fm-3m", "share_of_atoms": 0.25, "formation_energy_eV_per_atom": -2.274, "structure_is_from": "the Materials Project"}, {"formula": "SrSe", "space_group": "Fm-3m", "share_of_atoms": 0.25, "formation_energy_eV_per_atom": -2.388, "structure_is_from": "the Materials Project"}], "energy_above_that_mixture_meV_per_atom": 26}, "notes_on_the_results": {"notes": ["Through its 6 Se, Ba1 shares edges with 6 Ba, 4 Sr and 2 La, and corners with 6 La. Through its 6 Se, Ba2 shares edges with 6 Ba, 2 Sr and 4 La, and corners with 6 Sr. Through its 6 Se, Sr shares edges with 6 Ba, 2 Sr and 4 La, and corners with 6 Ba. Through its 6 Se, La shares edges with 6 Ba, 4 Sr and 2 La, and corners with 6 Ba.", "The formation energy is relative to bcc Ba, fcc Sr (ferromagnetic in r²SCAN+rVV10, unlike the real metal; the moments lower that metal by about 8 meV per Sr atom), double hcp La and trigonal Se.", "No lower state came from starting with parallel or opposed spins."], "on_the_method": {"known_error": "On compounds with a large volume per atom in our tests, it missed measured formation enthalpies by 0.06 eV per atom and volumes by 1.7% on average. Its competing phases and elements may have used any of our builds. Put on one zero, their energies agreed within 0.13 meV per atom in nine of ten, but about one magnetic run in fifty ended in another state."}}, "run_times": {"relaxation_and_ground_state": ["The learned potential PET-MAD, first guess at the structure, which DFT may not use (8 atoms): 11 s on 4 vCPUs (AMD EPYC).", "r²SCAN+rVV10 single point, 5 runs (8 atoms): from 11 s to 14 s (both of those: 140 k-points, light settings) on 4 vCPUs (AMD EPYC), summing to 62 s.", "r²SCAN+rVV10 single point, 8 runs: from 5 s (8 atoms, 120 k-points, spin-polarised, light settings) to 12 s (16 atoms, 70 k-points, spin-polarised, light settings) on 16 vCPUs (AMD EPYC), summing to 73 s.", "r²SCAN+rVV10 relaxation (8 atoms, 144 k-points, 4 steps): 13 s on 16 vCPUs (AMD EPYC).", "r²SCAN+rVV10 single point with band energies (8 atoms, 168 k-points, bands at 265 k-points): 12 s on 16 vCPUs (AMD EPYC).", "Together these used 31 vCPU-minutes."]}}